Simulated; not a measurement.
{"formula": "Ba4Ti3O10", "space_group": "Fmm2", "property": "quasiparticle band gap", "method": {"name": "G₀W₀ from r²SCAN with the DFT code's correction for the incomplete basis, without phonons or spin–orbit coupling, but for the values that name the coupling", "program": "The DFT code, with the basis correction from", "known_error": "In our tests on 28 compounds of Ti, V or Cr, G₀W₀ from r²SCAN with the basis correction and the self-energy's diagonal alone missed 9 measured band gaps by 0.3 eV on average (by 6% in the median) and by 0.9 at worst, and was too wide in 7 and too narrow in 2. It lay from 0.27 eV below to 2.61 eV above the 19 measured optical gaps, which excitons can lower, and differed from them by 32% in the median. Spin–orbit coupling was included in 24 of those tests."}, "notes": ["For the gap with spin–orbit coupling, each band edge is moved as the coupling moves it in r²SCAN.", "Excitons absorb light below this gap: by some tens of meV in a covalent semiconductor, by up to several tenths of an eV in an oxide, and by 1 to 4 eV where molecular ions or separate groups, such as NO₂⁻ or VO₄³⁻, hold them.", "Coordinates of k are in the reciprocal axes of the conventional cell."], "values": {"band_gap_eV": 3.94, "gap_type": "indirect", "valence_top_at": "zone-boundary point k = (1, 0, 0)", "conduction_bottom_at": "zone-boundary point k = (0, 1, 0)", "least_direct_gap_eV": 4.27, "least_direct_gap_at": "zone-boundary point k = (0, 1, 0)", "numerical_error_eV": 0.26, "quasiparticle_weight_at_valence_top": 0.74, "quasiparticle_weight_at_conduction_bottom": 0.75, "gap_between_the_same_states_in_r²SCAN_eV": 2.73, "gap_between_the_same_states_with_bare_exchange_eV": 14.8, "band_gap_with_spin_orbit_eV": 3.94, "least_direct_gap_with_spin_orbit_eV": 4.22}, "structure": {"cell": {"a": 5.701, "b": 29.168, "c": 5.722}, "sites": [["Ba", "8c", 0, 0.0677, 0], ["Ba", "8c", 0, 0.2016, 0.0016], ["Ti", "4a", 0, 0, 0.4855], ["Ti", "8c", 0, 0.1374, 0.4879], ["O", "8c", 0, 0.068, 0.5158], ["O", "8c", 0, 0.2036, 0.5152], ["O", "8d", 0.244, 0, 0.2691], ["O", "16e", 0.2446, 0.1369, 0.2669]], "relaxed_in": "r²SCAN", "starting_structure": "a calculated one from the Materials Project"}, "ground_state": {"method": "r²SCAN", "program": "dft", "energy_above_hull_meV_per_atom": 3, "band_gap_eV": 2.73, "magnetic_order": "none"}, "notes_on_the_results": {"notes": ["On 25 k-points, with the screening and the empty bands cut off at 100 eV, G₀W₀'s gap is an unconverged 4.06 eV between the final edge states. Extrapolating the mesh, from 15 and 25 points, changes that by −0.02 eV. The DFT code's own correction for the incomplete basis, taken from two further runs on that finer mesh, one without it and one with it and with the program's own choice of bands and screening cutoff, changes it by −0.10 eV. An edge lies between the mesh's points, where the correction is interpolated. The numerical error is about ±0.26 eV, mostly from the basis. The basis's share of that error isn't measured for this crystal, but is taken as 40% of the correction, and at least 0.25 eV.", "The compact d levels of Ti converge very slowly with the basis in GW, so where they form a band edge, the gap rests on the DFT code's correction for that basis, and may be off by a few tenths of an eV. Its accuracy isn't established for Ti, where the error may be larger.", "Spin–orbit coupling changes r²SCAN's gap by under 0.02 eV.", "As is usual, this G₀W₀ takes only the self-energy's diagonal, and linearises the quasiparticle equation. The weights Z are from the runs without the basis correction.", "The DFT code gives the quasiparticle levels and their correction for the basis, and our own scripts extrapolate them in k-points and interpolate them onto a denser mesh of k-points."]}, "run_times": {"this_property": ["G₀W₀@r²SCAN quasiparticle energies with their ground state (17 atoms, 15 k-points, 608 bands, 100 eV screening cutoff): 92 s on 4 vCPUs (AMD EPYC).", "G₀W₀@r²SCAN quasiparticle energies with their ground state (17 atoms, 25 k-points, 608 bands, 100 eV screening cutoff): 55 s on 16 vCPUs (AMD EPYC).", "r²SCAN single point with band energies, 2 runs (17 atoms, 40 k-points): 15 s (bands at 3 k-points) and 16 s (bands at 1 k-point) on 4 vCPUs (AMD EPYC).", "G₀W₀@r²SCAN quasiparticle energies without the basis correction, with their ground state (17 atoms, 25 k-points, 608 bands, 100 eV screening cutoff): 88 s on 4 vCPUs (Intel Xeon).", "G₀W₀@r²SCAN quasiparticle energies with the basis correction, with their ground state (17 atoms, 25 k-points, 409 bands, 101 eV screening cutoff): 92 s on 4 vCPUs (Intel Xeon).", "r²SCAN+SOC single point with band energies (17 atoms, 40 k-points, with a search for the band edges over many further k-points): 2.0 min on 16 vCPUs (AMD EPYC).", "Together these used 67 vCPU-minutes."]}}